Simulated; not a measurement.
{"material": "amorphous SiO₂/largely crystalline HfO₂ with an oxide layer of 75% Pb and 25% Sr", "family": "dipole layers between amorphous silica and largely crystalline hafnia", "design": {"dopant": "Pb", "codopant": "Sr", "share": 25}, "added_cations_1e14_per_cm2": {"Pb": 5.44, "Sr": 1.81}, "method": "Learned potentials made this structure. NEP89 quenched the two films, and PET-MAD relaxed them, and then, with every mass set to 25 u, melted the middle of the stack at 5000 K, held it at 3200 K for 4.5 ps, cooled it to 1400 K in 9 ps and then to 100 K, and relaxed it. r²SCAN at 500 eV (PAW, Γ point, dipole correction) then relaxed it for up to 12 steps, towards 0.12 eV/Å. Atoms tagged 0 stayed where the potentials put them, and those tagged 2 moved as one body. The undoped stacks' and crystalline oxides' values were calculated beforehand in the DFT code, with the same PAW files. A threshold shift is the vacuum step of a blank, which is the same stack with a layer of HfO₂, less this stack's.", "check_against_measurements": "This method missed its check: for six elements, differences between mean shifts were 0.32 V off, where 0.25 was allowed and predicting no change gives 0.44. That supports a large change's direction, and not its size. The other quantities are unchecked. No measured shift was compared for Pb. Measured with Sr alone, in other stacks: the most negative of five caps of unknown dose (Kirsch et al., Applied Physics Letters, 2008), whose shifts were 0.25 to 0.6 V in size (Sivasubramani et al., VLSI Symposium 2007).", "limits": "There is no silicon channel, gate metal or fixed charge, and the layer was put at the interface by hand. The potentials have no explicit long-range electrostatics. PET-MAD's energies favour large dipoles more than r²SCAN's do, so it probably exaggerates differences between layers. The slab's free faces can set its gap. The melt's height is fixed by an assumed volume for each oxide, which the added thickness mostly repeats.", "note": "This is one small glass. Its step scatters from glass to glass by 0.6 to 1.2 V, depending on the layer, so only the mean of many is a prediction. A state's shares are as the DFT code divides it among the atoms, and another division would give other shares.", "zero_of_the_shifts": "The blank only adds HfO₂ to HfO₂, which should shift nothing, yet its vacuum step lies 0.26 ± 0.05 V from that of the stack with no layer, for an unknown cause. So the zero of these shifts is unsure by about that much, and those from the blank were mostly more negative than the measured ones.", "threshold_shift_of_all_cells_V": {"mean": -1.01, "standard_error": 0.082, "cells": 128, "mean_from_the_stack_with_no_layer": -0.745}, "r2SCAN": {"vacuum_step_hafnia_less_silica_eV": 0.287, "slab_gap_eV": 3.201, "highest_filled_state_shares": {"Si": 0.0, "O": 0.92, "Hf": 0.04, "Pb": 0.03, "Sr": 0.0}, "lowest_empty_state_shares": {"Si": 0.3, "O": 0.5, "Hf": 0.0, "Pb": 0.2, "Sr": 0.0}, "threshold_shift_V": -2.071, "largest_force_left_eV_per_angstrom": 0.204, "dopants": {"Pb": {"effective_coordination_number": 3.77, "oxygen_bond_angstrom": 2.376, "share_of_its_oxygens_on_Si": 0.83, "share_of_its_oxygens_on_Hf": 0.33}, "Sr": {"effective_coordination_number": 6.28, "oxygen_bond_angstrom": 2.553, "share_of_its_oxygens_on_Si": 0.79, "share_of_its_oxygens_on_Hf": 0.36}}, "Si_O_Si_bridges": 39, "oxygens_on_one_Si": 18, "O_O_bonds": 0}, "structure_from_the_learned_potentials": {"cell_angstrom": [10.5, 10.5, 30.0], "elements": "Si Si Si O O Si O Si O O O O O Si O Si O Si O O O Si O O Si O O O O O Si Si Si O Si Si O Si O O O O Si O Si O O O O O Si Si O O O Si Si O O O Si O O Si O O O O O O O O O O Hf O Hf Hf Hf O O Hf O O O O O O Hf Hf O Hf Hf O O Hf Hf O O Hf Hf Hf O O O Hf O Hf O Hf Hf O O O O O Hf O O Hf O O O O O O O O O O Hf O O O O O Hf O O Hf O O O Hf O O Pb O O O Pb O Sr Pb Pb O Pb Pb O Sr", "tags": "0111111110000101010111011111001000110011111001111100000000010000100101112111222211211221122121221212212121112212111211221111212112112221212222211111111111111111", "positions_angstrom": [[6.223, 4.49, 6.806], [7.36, 4.372, 9.696], [8.988, 2.999, 14.426], [9.812, 2.842, 18.559], [8.453, 7.681, 14.204], [2.215, 5.881, 10.167], [1.065, 4.797, 9.698], [2.12, 6.147, 16.323], [0.696, 6.744, 15.805], [4.187, 0.811, 6.155], [7.568, 8.087, 6.257], [6.368, 3.982, 8.334], [7.666, 4.291, 6.058], [3.073, 0.325, 16.858], [9.73, 7.758, 7.738], [4.963, 5.128, 11.44], [4.166, 2.169, 8.35], [8.493, 0.937, 12.273], [9.373, 4.705, 7.992], [10.478, 2.308, 14.341], [4.186, 9.925, 16.033], [3.473, 0.117, 11.84], [4.89, 8.663, 6.61], [5.465, 6.686, 11.105], [8.308, 9.273, 14.656], [7.654, 6.008, 9.918], [2.795, 7.147, 17.424], [7.499, 0.778, 10.948], [3.679, 10.112, 8.449], [10.27, 10.38, 7.466], [7.22, 10.157, 9.809], [9.988, 9.17, 8.48], [6.169, 7.696, 7.066], [6.127, 0.39, 8.631], [6.651, 7.276, 10.132], [4.534, 5.416, 14.648], [9.416, 6.224, 5.709], [9.2, 7.764, 6.203], [3.02, 5.976, 14.929], [3.464, 5.01, 10.76], [4.465, 10.111, 13.001], [1.43, 7.035, 11.079], [2.012, 8.294, 10.089], [8.571, 9.499, 9.157], [10.389, 3.931, 9.005], [6.837, 8.787, 10.806], [8.088, 2.212, 13.242], [8.904, 3.646, 9.972], [2.792, 7.095, 9.189], [10.001, 1.041, 11.755], [9.216, 4.729, 6.362], [3.746, 9.859, 6.829], [6.428, 7.874, 8.69], [5.076, 3.48, 6.2], [2.205, 9.547, 6.288], [0.645, 10.102, 6.132], [0.906, 2.618, 6.463], [0.977, 9.071, 9.1], [0.717, 1.18, 5.661], [6.156, 4.162, 10.861], [3.995, 2.358, 6.729], [5.842, 6.102, 6.768], [2.51, 2.918, 6.337], [4.596, 0.791, 9.112], [4.388, 0.86, 10.684], [0.59, 2.769, 8.083], [10.373, 3.712, 5.786], [2.808, 9.297, 11.06], [10.183, 8.895, 5.437], [6.772, 9.451, 15.195], [2.409, 1.145, 12.432], [5.587, 6.63, 14.929], [9.793, 4.618, 22.74], [7.36, 1.011, 18.283], [7.856, 2.9, 17.9], [1.976, 4.672, 17.051], [1.044, 0.483, 23.034], [6.293, 8.391, 24.13], [2.789, 3.144, 24.133], [6.293, 9.865, 22.741], [4.839, 3.252, 20.644], [9.988, 1.585, 20.335], [6.292, 1.892, 22.548], [8.113, 0.709, 20.878], [4.362, 0.649, 20.948], [4.541, 1.848, 24.506], [1.043, 1.853, 24.506], [4.366, 5.246, 18.497], [6.036, 4.751, 19.758], [9.793, 3.146, 24.133], [2.794, 9.868, 22.747], [8.478, 6.587, 19.218], [6.29, 3.143, 24.132], [5.693, 2.954, 18.195], [1.043, 7.101, 24.506], [9.796, 8.395, 24.135], [6.182, 1.477, 20.198], [2.793, 1.895, 22.547], [8.193, 8.275, 20.439], [4.542, 0.481, 23.032], [4.54, 5.729, 23.026], [8.188, 9.776, 19.044], [6.296, 7.141, 22.544], [4.729, 5.961, 20.936], [8.039, 1.848, 24.504], [0.814, 4.219, 18.829], [8.502, 8.161, 17.839], [2.859, 3.256, 20.831], [8.044, 7.098, 24.499], [1.042, 5.734, 23.03], [6.129, 8.001, 20.672], [1.039, 4.295, 24.559], [9.083, 4.612, 14.09], [2.12, 5.196, 20.246], [1.587, 10.482, 16.369], [4.541, 4.289, 24.554], [3.224, 6.741, 19.564], [10.304, 5.908, 18.785], [9.799, 1.897, 22.549], [2.794, 8.393, 24.133], [9.498, 9.787, 15.566], [6.303, 6.919, 19.055], [4.175, 8.397, 20.369], [7.427, 3.099, 19.991], [8.041, 4.29, 24.555], [7.699, 5.674, 20.85], [9.795, 9.868, 22.746], [1.789, 8.221, 19.71], [3.135, 10.485, 18.433], [6.292, 4.615, 22.741], [2.771, 9.883, 20.26], [2.623, 2.93, 18.878], [4.544, 7.096, 24.499], [2.792, 7.144, 22.546], [9.803, 7.147, 22.547], [1.179, 0.548, 20.948], [8.041, 5.73, 23.028], [3.535, 1.817, 16.419], [2.79, 4.617, 22.744], [8.042, 0.479, 23.033], [4.545, 9.538, 24.557], [8.041, 9.54, 24.558], [1.045, 9.543, 24.563], [3.963, 3.566, 17.409], [9.999, 0.057, 19.027], [7.6, 4.965, 18.126], [0.869, 2.674, 12.213], [8.244, 10.078, 13.178], [4.806, 4.173, 15.604], [4.74, 5.037, 13.034], [0.756, 0.012, 14.367], [0.745, 3.19, 20.644], [5.933, 8.286, 13.137], [10.418, 6.483, 13.709], [5.343, 0.942, 14.804], [8.217, 2.94, 15.863], [5.453, 8.272, 16.936], [7.746, 5.81, 15.77], [6.226, 9.833, 19.708], [0.512, 8.638, 17.596]]}, "structure_after_r2SCAN": {"cell_angstrom": [10.5, 10.5, 30.0], "elements": "Si Si Si O O Si O Si O O O O O Si O Si O Si O O O Si O O Si O O O O O Si Si Si O Si Si O Si O O O O Si O Si O O O O O Si Si O O O Si Si O O O Si O O Si O O O O O O O O O O Hf O Hf Hf Hf O O Hf O O O O O O Hf Hf O Hf Hf O O Hf Hf O O Hf Hf Hf O O O Hf O Hf O Hf Hf O O O O O Hf O O Hf O O O O O O O O O O Hf O O O O O Hf O O Hf O O O Hf O O Pb O O O Pb O Sr Pb Pb O Pb Pb O Sr", "tags": "0111111110000101010111011111001000110011111001111100000000010000100101112111222211211221122121221212212121112212111211221111212112112221212222211111111111111111", "positions_angstrom": [[6.223, 4.49, 6.806], [7.387, 4.349, 9.68], [9.06, 2.624, 14.321], [9.868, 2.051, 18.374], [8.358, 7.282, 13.835], [2.24, 5.868, 10.08], [1.058, 4.829, 9.637], [1.946, 5.502, 16.115], [0.506, 6.113, 15.691], [4.187, 0.811, 6.155], [7.568, 8.087, 6.257], [6.368, 3.982, 8.334], [7.666, 4.291, 6.058], [3.147, -0.35, 16.551], [9.73, 7.758, 7.738], [4.956, 5.028, 11.309], [4.166, 2.169, 8.35], [8.53, 0.676, 12.171], [9.373, 4.705, 7.992], [10.569, 1.989, 14.134], [4.119, 9.215, 15.614], [3.56, 0.021, 11.816], [4.89, 8.663, 6.61], [5.439, 6.596, 11.023], [8.326, 8.829, 14.426], [7.661, 5.984, 9.891], [2.688, 6.493, 17.195], [7.471, 0.703, 10.911], [3.679, 10.112, 8.449], [10.27, 10.38, 7.466], [7.186, 10.086, 9.797], [9.988, 9.17, 8.48], [6.169, 7.696, 7.066], [6.127, 0.39, 8.631], [6.651, 7.247, 10.132], [4.351, 4.986, 14.496], [9.416, 6.224, 5.709], [9.2, 7.764, 6.203], [2.793, 5.454, 14.684], [3.489, 4.944, 10.568], [4.616, 9.98, 12.878], [1.511, 7.007, 11.046], [2.042, 8.267, 10.043], [8.571, 9.499, 9.157], [10.389, 3.931, 9.005], [6.814, 8.735, 10.811], [8.198, 2.016, 13.04], [8.926, 3.629, 9.96], [2.77, 7.084, 9.081], [10.03, 0.659, 11.6], [9.216, 4.729, 6.362], [3.746, 9.859, 6.829], [6.428, 7.874, 8.69], [5.076, 3.48, 6.2], [2.205, 9.547, 6.288], [0.645, 10.102, 6.132], [0.906, 2.618, 6.463], [0.977, 9.071, 9.1], [0.717, 1.18, 5.661], [6.195, 4.085, 10.82], [3.995, 2.358, 6.729], [5.842, 6.102, 6.768], [2.51, 2.918, 6.337], [4.596, 0.791, 9.112], [4.371, 0.887, 10.672], [0.59, 2.769, 8.083], [10.373, 3.712, 5.786], [2.902, 9.234, 10.977], [10.183, 8.895, 5.437], [6.853, 8.977, 15.109], [2.44, 0.952, 12.461], [5.318, 6.171, 15.023], [9.888, 3.754, 22.463], [7.281, 0.318, 18.06], [7.925, 2.193, 17.65], [1.926, 4.003, 16.794], [1.139, -0.381, 22.756], [6.388, 7.528, 23.853], [2.884, 2.281, 23.855], [6.388, 9.001, 22.464], [4.902, 2.438, 20.212], [10.078, 0.752, 20.079], [6.388, 1.029, 22.27], [8.194, -0.086, 20.605], [4.424, -0.138, 20.672], [4.636, 0.984, 24.228], [1.138, 0.989, 24.228], [4.306, 4.662, 18.247], [6.116, 4.028, 19.412], [9.888, 2.283, 23.856], [2.889, 9.004, 22.47], [8.712, 5.837, 19.092], [6.385, 2.28, 23.855], [5.876, 2.699, 17.634], [1.138, 6.237, 24.229], [9.891, 7.532, 23.857], [6.28, 0.671, 20.03], [2.888, 1.032, 22.27], [8.265, 7.565, 20.178], [4.638, -0.382, 22.755], [4.636, 4.866, 22.749], [8.169, 9.01, 18.717], [6.391, 6.278, 22.266], [4.818, 5.155, 20.668], [8.134, 0.985, 24.226], [0.871, 3.4, 18.61], [8.659, 7.349, 17.592], [2.945, 2.407, 20.571], [8.139, 6.235, 24.222], [1.137, 4.871, 22.752], [6.226, 7.171, 20.404], [1.134, 3.432, 24.282], [9.046, 4.25, 14.238], [2.159, 4.341, 20.118], [1.609, 10.083, 16.134], [4.636, 3.426, 24.276], [3.165, 5.935, 19.459], [10.527, 5.166, 18.712], [9.894, 1.034, 22.272], [2.889, 7.53, 23.855], [9.605, 9.158, 15.325], [6.476, 6.117, 18.763], [4.262, 7.576, 20.052], [7.396, 2.358, 19.698], [8.136, 3.427, 24.278], [7.784, 4.887, 20.597], [9.89, 9.004, 22.468], [1.806, 7.472, 19.54], [3.192, 9.569, 18.078], [6.387, 3.751, 22.463], [2.873, 9.082, 19.98], [2.68, 2.237, 18.57], [4.639, 6.233, 24.222], [2.887, 6.281, 22.268], [9.899, 6.283, 22.269], [1.265, -0.303, 20.65], [8.137, 4.866, 22.751], [3.821, 1.103, 16.346], [2.885, 3.754, 22.467], [8.138, -0.384, 22.755], [4.64, 8.674, 24.28], [8.136, 8.676, 24.281], [1.14, 8.68, 24.285], [3.98, 3.006, 17.115], [9.981, -0.709, 18.714], [7.975, 4.284, 17.886], [0.844, 2.355, 12.029], [8.253, 9.861, 13.106], [4.541, 3.592, 15.227], [4.673, 4.902, 12.875], [0.775, -0.382, 14.128], [0.866, 2.304, 20.398], [5.62, 7.891, 13.3], [10.279, 6.009, 13.551], [5.618, 0.498, 14.814], [8.329, 2.164, 15.673], [4.938, 7.571, 16.989], [7.746, 5.63, 15.926], [6.27, 9.028, 19.475], [0.604, 8.107, 17.313]]}, "run_times": ["melt and quench of 2 cells with the learned potential PET-MAD, 64 runs (160 atoms): 2,044 to 4,398 s each on 4 vCPUs (AMD EPYC, Intel Xeon).", "r²SCAN relaxation, 128 runs (160 atoms): 132 to 1,260 s each on 16 vCPUs (AMD EPYC, Intel Xeon).", "HSE06 single point, 4 runs (160 atoms): 402 to 963 s each on 16 vCPUs (AMD EPYC, Intel Xeon)."]}